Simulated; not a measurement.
{"property": "adsorption energy", "adsorbate": "Ru(C6H6)(chd)", "adsorbate_name": "(benzene)(1,3-cyclohexadiene)ruthenium", "adsorbate_formula": "C12H14Ru", "surface": "bare Ru(0001)", "series": ["Adsorption of compounds of Ru on bare Ru(0001), changing the ligands", "Adsorption of Ru(C6H6)(chd) on the close-packed faces of bare metals, changing the metal", "Adsorption of Ru(C6H6)(chd) on the metals, nitrides and oxides that meet in selective deposition, changing the surface", "Adsorption of Ru(C6H6)(chd) on Ru(0001), changing how the surface is ended"], "definition": "The energy of the slab with one adsorbate, less those of the relaxed clean slab and the free adsorbate, so that a negative one means binding. It has no zero-point, thermal or spin–orbit term.", "method": "Plane-wave PAW DFT, with a dipole correction and Gaussian smearing of 0.2 eV, extrapolated to none. r²SCAN+rVV10 relaxed the slabs at a cutoff of 570 eV with a shifted 2×2 mesh, and their energies are single points with a shifted 3×3 mesh. rev-vdW-DF2 and vdW-DF2 each relaxed the lowest structure and its references again, with no search of its own (so a looser form may be lower in it) and with the slab scaled to its own lattice, at 510 eV (570 for vdW-DF2). The free adsorbate is in a box, at Γ with 0.01 eV of smearing, relaxed from a conformer that the learned potential OrbMol chose. The DFT code's cutoffs are the middle of a smooth edge, and its single points have its search for lower electronic states. The slab's runs have no spin, and that with the adsorbate was tested for a magnetic state.", "slab": "The slab was cut from the bulk crystal, with 4 atomic layers. The lowest 2 are held at the bulk's places. Its cell has 64 Ru, and one adsorbate on one side, which is 0.99 per nm².", "search": "The learned potential PET-MAD with D3 and another learned potential proposed poses from 240 starts and 48 further moves. DFT took a few steps in 18 trials, and went on to relax 5. The search was for the whole molecule, and didn't look for its reactions, whose products may lie much lower. One of DFT's starts was a structure from a separate study on the same slab. A further search with PET-MAD, from 80 more starts, let the molecule's ligands slip on its metal, and DFT's trials include its best whole poses. Starts were put in contact, so a barrier may lie between the gas and a structure here.", "known_errors": "Against 16 measured energies of NH₃ and small organic molecules on Cu, Ag, Au and Pt, r²SCAN+rVV10 failed our check. It missed them by 0.22 eV on average (31% of their mean), always binding too strongly, and changes between like cases by 0.22 eV (42%). The other methods' errors in the energies were 11% in rev-vdW-DF2, 34% in vdW-DF2 and 55% in RPBE (4 cases). None of those adsorbates had Ru. Against the RPA on its own structures, on Cu, Ru, Mo and TiN, r²SCAN+rVV10 bound molecules more strongly by 0.42 eV on average (44%, in 38 cases), and atoms and radicals by 0.45 eV (12%, in 17). rev-vdW-DF2 did so by 21% and 13%. In 70 random cases, two searches that were at least as thorough as this one differed by over 0.05 eV in five (by up to 1.2 eV, or about 50%), and in a sixth only one of them found a minimum with the molecule whole. So a lower structure is missed in a few per cent or more. In 25 cases, 1.3 to 2 times the area moved the energy by 0.02 eV on average (1%), and 0.19 at most. On ten metallic faces two more held layers moved CO's and O's energies by 0.06 eV on average (2%), and by 0.13 at most.", "notes": ["A ligand has slipped or loosened, so that 3 of the molecule's 10 Ru–C bonds are still near a normal length."], "doubts": ["Some of these results are doubtful; see the notes after them."], "adsorption_energy_eV": {"r²SCAN+rVV10": -4.02, "rev-vdW-DF2": -3.55, "vdW-DF2": -1.69}, "agreement": "The 3 functionals agree on the sign. They span 2.33 eV, or 58% of r²SCAN+rVV10's value.", "in_r²SCAN+rVV10": {"geometry": {"about": "A bond here is a distance within 0.4 Å of the sum of two covalent radii, or 0.3 Å with H.", "binding": "Its Ru is bonded to 4 Ru of the surface; 6 of its C are each bonded to 1 Ru of the surface; 1 of its C is bonded to 2 Ru of the surface; 1 of its H is bonded to 1 Ru of the surface. Within the adsorbate 6 Ru–C bonds opened.", "bonds_to_the_surface": {"adsorbate Ru (which had bonds to 10 C) to surface Ru": {"ang": [2.24, 2.56, 2.79, 3.16], "bond_index_ICOBI": [1.01, 0.45, 0.29, 0.12]}, "adsorbate C (which had bonds to 2 C, 1 H and 1 Ru) to surface Ru": {"ang": [2.18, 2.19, 2.21, 2.23, 2.26, 2.27, 2.32, 2.47], "bond_index_ICOBI": [0.38, 0.42, 0.5, 0.44, 0.34, 0.32, 0.28, 0.18]}, "adsorbate H (which had bonds to 1 C) to surface Ru": {"ang": [1.93], "bond_index_ICOBI": [0.08]}}, "height_of_its_lowest_Ru_over_the_outermost_Ru_ang": 1.85, "its_most_changed_bonds_free_and_adsorbed_ang": {"Ru–C": [[2.211, 4.711], [2.24, 4.203], [2.242, 4.146], [2.157, 3.572]], "C–C": [[1.42, 1.491], [1.419, 1.49], [1.412, 1.467], [1.419, 1.456]], "C–H": [[1.093, 1.138], [1.088, 1.119], [1.081, 1.1], [1.082, 1.093]]}, "largest_move_in_the_slab_but_for_H_ang": {"Ru": 0.17}, "shortest_distance_to_its_periodic_images_ang": 2.06}, "parts_of_the_energy_eV": {"straining_the_slab": 0.65, "straining_the_adsorbate": 7.24, "between_its_periodic_images_without_the_slab": -0.03, "joining_the_two_in_those_shapes": -11.88}, "rVV10's_term_within_the_whole_eV": -1.47, "bader_charges_e": {"net_on_the_adsorbate's_atoms": -0.77, "at_its_closest_bonds_before_and_after": {"adsorbate H (which had bonds to 1 C)": [-0.03, -0.04], "adsorbate Ru (which had bonds to 10 C)": [0.68, 0.37], "adsorbate C (which had bonds to 2 C, 1 H and 1 Ru)": [-0.07, -0.12], "surface Ru": [-0.06, 0.01]}}, "dipole_of_the_free_adsorbate_debye": 1.5, "work_function_clean_and_covered_eV": [5.15, 3.62], "d_band_centre_of_the_clean_site_from_the_fermi_level_eV": {"Ru": -1.59}, "other_relaxed_structures": [{"binding": "Its Ru is bonded to 4 Ru of the surface; 4 of its C are each bonded to 1 Ru of the surface; 1 of its C is bonded to 2 Ru of the surface. Within the adsorbate 4 Ru–C bonds opened.", "closest_bonds": ["adsorbate Ru (which had bonds to 10 C) to surface Ru, 2.42 Å", "adsorbate Ru (which had bonds to 10 C) to surface Ru, 2.51 Å"], "energy_from_the_same_zero_eV": -3.21}, {"binding": "5 of its C are each bonded to 1 Ru of the surface.", "closest_bonds": ["adsorbate C (which had bonds to 2 C, 1 H and 1 Ru) to surface Ru, 2.21 Å", "adsorbate C (which had bonds to 2 C, 1 H and 1 Ru) to surface Ru, 2.24 Å"], "energy_from_the_same_zero_eV": -2.04}, {"binding": "It is split into C12H13Ru (bonded to the surface's Ru) and H (bonded to the surface's Ru). Within the adsorbate 2 Ru–C and 1 C–H bonds opened.", "energy_from_the_same_zero_eV": -3.12}], "structure": {"about": "In Å, from the slab's nearest atom, with z along the outward normal.", "cell_ang": [[10.788, 0.0, 0.0], [-5.394, 9.343, 0.0], [0.0, 0.0, 27.0]], "adsorbate": ["Ru -2.46 2.57 1.87", "C -0.85 6.99 2.17", "C 0.11 5.89 2.12", "C -0.33 4.54 2.34", "C -1.74 4.31 2.77", "C -2.70 5.32 2.23", "C -2.24 6.70 2.15", "H -0.51 7.96 2.53", "H 1.15 6.12 2.36", "H 0.41 3.86 2.76", "H -1.81 4.17 3.86", "H -3.70 5.23 2.66", "H -2.92 7.50 2.45", "C -0.78 0.64 3.79", "C -0.51 -0.28 2.58", "C -1.75 -0.92 2.01", "C -3.05 -0.37 2.31", "C -3.17 0.89 3.02", "C -2.03 1.47 3.66", "H -0.89 0.00 4.67", "H 0.10 1.27 3.96", "H 0.07 0.41 1.88", "H 0.21 -1.06 2.86", "H -1.73 -2.04 2.08", "H -3.87 -1.07 2.44", "H -4.18 1.16 3.33", "H -2.23 2.10 4.53"], "nearest_atoms_of_the_slab": ["Ru 0.00 0.00 0.00", "Ru -1.38 -2.35 0.02", "Ru -1.41 7.03 0.07", "Ru -2.74 -0.07 0.16", "Ru -2.77 4.71 0.11", "Ru -0.01 4.67 0.15", "Ru -1.26 2.27 0.00", "Ru 1.30 6.96 -0.03", "Ru -4.21 2.29 0.02", "Ru -4.07 6.99 -0.02", "Ru -0.05 9.36 -0.02", "Ru 1.34 2.35 -0.01", "Ru -2.71 9.37 -0.02", "Ru 2.68 4.62 -0.01", "Ru -5.45 4.65 -0.01"]}}, "as_the_other_functionals_relaxed_it": {"rev-vdW-DF2": {"lattice_longer_by_percent": 0.5, "bond_from_its_Ru_to_Ru_ang": 2.26}, "vdW-DF2": {"lattice_longer_by_percent": 3.6, "binding": "Its Ru is bonded to 4 Ru of the surface; 7 of its C are each bonded to 1 Ru of the surface. Within the adsorbate 7 Ru–C bonds opened.", "bond_from_its_Ru_to_Ru_ang": 2.34}}, "orbital_levels_from_the_vacuum_eV": {"about": "An empty level within 1.2 eV of the vacuum is left out.", "r²SCAN+rVV10": {"free_adsorbate": {"highest_filled": -4.54}}}, "notes_on_the_results": {"doubts": ["It counts as whole, but has 7 Ru–C bonds stretched by over 18%, and so has gone part of the way to a reaction."]}, "runs_below": "They are those on the slab with its adsorbate, and any that ran out of memory. The references' had like inputs, and are left out with their warnings. The first steps were stopped after six on purpose, which the DFT code can call a failure.", "run_times": ["relaxations with a learned potential, and not DFT (91 atoms): 38 s on one shared H100.", "search for poses with the learned potential PET-MAD-S 1.6.0 and D3, 2 runs (91 atoms): 1,189 to 1,214 s each on 16 vCPUs (AMD EPYC, Intel Xeon).", "r²SCAN+rVV10 first steps from several poses in the DFT code, 5 runs (91 atoms): 467 to 1,746 s each on 8 vCPUs (AMD EPYC, Intel Xeon).", "r²SCAN+rVV10 relaxation, 6 runs (91 atoms): 370 to 855 s each on 8 vCPUs (AMD EPYC, Intel Xeon).", "r²SCAN+rVV10 single point (91 atoms): 1,062 s on 16 vCPUs (AMD EPYC).", "r²SCAN+rVV10 single point, 3 runs (91 atoms): 305 to 389 s each on 8 vCPUs (AMD EPYC).", "rev-vdW-DF2 relaxation (91 atoms): 124 s on 8 vCPUs (AMD EPYC).", "rev-vdW-DF2 single point (91 atoms): 94 s on 8 vCPUs (AMD EPYC).", "vdW-DF2 relaxation (91 atoms): 329 s on 8 vCPUs (AMD EPYC).", "vdW-DF2 single point (91 atoms): 99 s on 8 vCPUs (AMD EPYC)."]}